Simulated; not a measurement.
{"formula": "LaAu2Si", "space_group": "Cmcm", "property": "relaxed structure and formation energy", "method": {"name": "r²SCAN", "program": "our DFT code", "known_error": "On alloys and other crystals with few anions or none in our tests, it missed measured formation enthalpies by 0.05 eV per atom and volumes by 1.5% on average. Its competing phases and elements may have used any of our builds. Put on one zero, their energies agreed within 0.13 meV per atom in nine of ten, but about one magnetic run in fifty ended in another state."}, "notes": ["A learned potential took the relaxation's first steps, and DFT finished it. No distortion of lower symmetry was looked for, except any that an order of spins or orbitals brings, so the crystal may be unstable against one.", "The values with spin–orbit coupling rest on a further run, with no atom moved. All the others leave it out. In our tests on six compounds, our DFT code and VASP differed by 0.01 eV per atom on average in the coupling's effect on the formation energy.", "The hull is built from a list of measured and predicted phases of these elements, in the same method. Most of those were relaxed by a learned potential and then loosely by DFT, which in a few left the potential's cell as it was.", "In our tests the cohesive energies of 22 transition metals missed by 0.4 eV per atom on average, and a compound carries its elements' errors in proportion.", "The states at the Fermi level are averaged over about 0.1 eV.", "The formation energy is relative to double hcp La, fcc Au and diamond Si.", "Our list of phases has no other structure of this formula, so none was compared."], "structure": {"cell": {"a": 4.346, "b": 10.834, "c": 7.108}, "sites": [["La", "4c", 0, 0.066, 0.25], ["Au", "8f", 0, 0.3605, 0.052], ["Si", "4c", 0, 0.7792, 0.25]], "relaxed_in": "r²SCAN", "before_relaxation": {"source": "a calculated one from the Alexandria database", "space_group": "Cmcm", "cell": {"a": 4.375, "b": 10.756, "c": 7.198}, "sites": [["La", "4c", 0, 0.0677, 0.25], ["Au", "8f", 0, 0.3624, 0.0512], ["Si", "4c", 0, 0.7807, 0.25]]}}, "values": {"formation_energy_eV_per_atom": -0.675, "energy_above_hull_meV_per_atom": 119, "cohesive_energy_eV_per_atom": 4.54, "band_gap_eV": 0.0, "states_at_fermi_level_per_eV_per_atom": 0.49, "unenhanced_sommerfeld_coefficient_mJ_per_K2_per_mol_of_atoms": 1.15, "density_g_per_cm3": 11.13, "volume_Å3_per_atom": 20.92, "magnetic_order": "none", "formation_energy_with_spin_orbit_eV_per_atom": -0.697, "band_gap_with_spin_orbit_eV": 0.0, "states_at_fermi_level_with_spin_orbit_per_eV_per_atom": 0.48, "dimensions_of_bonding": 3, "is_polar": false, "nearest_neighbours_Å": {"Au–Si": 2.63, "La–Si": 3.11}, "neighbours": {"La": "3 Si (1 at 3.11 and 2 at 3.17 Å), 10 Au (4 at 3.16, 4 at 3.41 and 2 at 3.49 Å) and 2 La at 3.83 Å", "Au": "3 Si (1 at 2.63 and 2 at 2.74 Å), 4 Au (1 at 2.82, 1 at 3.11 and 2 at 3.32 Å) and 5 La (2 at 3.16, 2 at 3.41 and 1 at 3.49 Å)", "Si": "6 Au (2 at 2.63 and 4 at 2.74 Å) and 3 La (1 at 3.11 and 2 at 3.17 Å)"}, "lowest_mixture_of_other_formulas": [{"formula": "La3Au4Si4", "space_group": "Immm", "share_of_atoms": 0.62, "formation_energy_eV_per_atom": -0.846, "structure_is_from": "OQMD"}, {"formula": "La14Au51", "space_group": "P-6", "share_of_atoms": 0.319, "formation_energy_eV_per_atom": -0.712, "structure_is_from": "the Materials Project"}, {"formula": "LaAu2Si2", "space_group": "I4/mmm", "share_of_atoms": 0.061, "formation_energy_eV_per_atom": -0.693, "structure_is_from": "the Materials Project"}], "energy_above_that_mixture_meV_per_atom": 119}, "notes_on_the_results": {"notes": ["No lower state came from starting with parallel or opposed spins."]}, "run_times": {"relaxation_and_ground_state": ["The learned potential PET-MAD, first guess at the structure, which DFT may not use (8 atoms): 10 s on 4 vCPUs (AMD EPYC).", "Our DFT code, r²SCAN single point, 8 runs (8 atoms): from 8 s (240 k-points, light settings) to 38 s (240 k-points, spin-polarised, light settings) on 4 vCPUs, summing to 2.6 min.", "Our DFT code, r²SCAN single point, 4 runs (16 atoms, spin-polarised, light settings): from 8 s (120 k-points) to 33 s (150 k-points) on 16 vCPUs, summing to 68 s.", "Our DFT code, r²SCAN relaxation (8 atoms, 240 k-points, 5 steps): 9 s on 16 vCPUs (Intel Xeon).", "Our DFT code, r²SCAN single point with band energies (8 atoms, 300 k-points, bands at 244 k-points): 11 s on 16 vCPUs (AMD EPYC).", "Our DFT code, r²SCAN single point with density of states (8 atoms, 108 k-points, 864-point k-mesh for the density of states): 20 s on 4 vCPUs (Intel Xeon).", "Our DFT code, r²SCAN+SOC single point with density of states (8 atoms, 108 k-points, 864-point k-mesh for the density of states): 22 s on 16 vCPUs (AMD EPYC).", "Together these used 42 vCPU-minutes."]}}